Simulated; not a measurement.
{"formula": "Sc2CrSi2", "space_group": "C2/m", "property": "relaxed structure and formation energy", "method": {"name": "r²SCAN", "program": "dft", "known_error": "On magnetic metals in our tests, it missed measured formation enthalpies by 0.08 eV per atom and volumes by 2% on average. Its competing phases and elements may have used any of our builds. Put on one zero, their energies agreed within 0.13 meV per atom in nine of ten, but about one magnetic run in fifty ended in another state."}, "notes": ["A learned potential took the relaxation's first steps, and DFT finished it. No distortion of lower symmetry was looked for, except any that an order of spins or orbitals brings, so the crystal may be unstable against one.", "The hull is built from a list of measured and predicted phases of these elements, in the same method. Most of those were relaxed by a learned potential and then loosely by DFT, which in a few left the potential's cell as it was.", "In our tests the cohesive energies of 22 transition metals missed by 0.4 eV per atom on average, and a compound carries its elements' errors in proportion.", "The states at the Fermi level are averaged over about 0.1 eV.", "A label such as Sc1 counts that element's sites, in the structure's order.", "Our list of phases has no other structure of this formula, so none was compared.", "r²SCAN puts the magnetic metals Cr, Fe and Co too low in energy beside many of their compounds, so one that has been made can seem unstable, most of all where that element is among its competing phases. In our tests, the formation energies of CoSb, Co₂P, Zr₂Co, HfCo₂, FeGe, FeSi and Cr₃Si lay about 0.1 to 0.2 eV per atom above measured ones, but those of Pt's alloys with Cr or Fe (CrPt₃, FePt, FePt₃ and Fe₃Pt) lay about as far below.", "r²SCAN can give a metal moments that are too large, or that the real one lacks, and can choose the wrong order."], "structure": {"cell": {"a": 10.463, "b": 3.996, "c": 9.534, "beta": 118.34}, "sites": [["Sc", "4i", 0.0077, 0, 0.1786], ["Sc", "4i", 0.1856, 0, 0.6052], ["Cr", "4i", 0.2756, 0, 0.1266], ["Si", "4i", 0.3701, 0, 0.9329], ["Si", "4i", 0.4861, 0, 0.6176]], "relaxed_in": "r²SCAN", "before_relaxation": {"source": "a calculated one from the Alexandria database", "space_group": "C2/m", "cell": {"a": 10.299, "b": 3.958, "c": 9.531, "beta": 118.2}, "sites": [["Sc", "4i", 0.0055, 0, 0.176], ["Sc", "4i", 0.1855, 0, 0.6074], ["Cr", "4i", 0.2745, 0, 0.1275], ["Si", "4i", 0.3641, 0, 0.9352], ["Si", "4i", 0.4903, 0, 0.6213]]}}, "values": {"formation_energy_eV_per_atom": -0.66, "energy_above_hull_meV_per_atom": 40, "cohesive_energy_eV_per_atom": 4.84, "band_gap_eV": 0.0, "states_at_fermi_level_per_eV_per_atom": 0.49, "unenhanced_sommerfeld_coefficient_mJ_per_K2_per_mol_of_atoms": 1.16, "density_g_per_cm3": 3.75, "volume_Å3_per_atom": 17.54, "magnetic_order": "antiferromagnetic", "kind_of_order_is_decided_in_this_method": true, "net_moment_μB_per_formula_unit": 0.0, "dimensions_of_bonding": 3, "is_polar": false, "nearest_neighbours_Å": {"Si–Si": 2.39, "Cr–Si": 2.41, "Sc–Si": 2.77}, "neighbours": {"Sc1": "6 Si (2 at 2.77, 2 at 2.84 and 2 at 2.89 Å), 4 Cr (2 at 3.00, 1 at 3.01 and 1 at 3.07 Å) and 5 Sc at 3.33 to 3.58 Å [1 more Si at 3.57 Å]", "Sc2": "6 Si at 2.79 to 3.09 Å, 2 Cr at 3.12 Å and 7 Sc at 3.42 to 3.58 Å", "Cr": "4 Si (2 at 2.41, 1 at 2.47 and 1 at 2.53 Å), 2 Cr at 2.98 Å and 6 Sc at 3.00 to 3.12 Å", "Si1": "1 Si at 2.39 Å, 3 Cr (2 at 2.41 and 1 at 2.47 Å) and 5 Sc (1 at 2.79, 2 at 2.84 and 2 at 2.89 Å)", "Si2": "1 Si at 2.39 Å, 1 Cr at 2.53 Å and 7 Sc at 2.77 to 3.09 Å"}, "lowest_mixture_of_other_formulas": [{"formula": "ScCrSi", "space_group": "P4/nmm", "share_of_atoms": 0.6, "formation_energy_eV_per_atom": -0.587, "structure_is_from": "our own calculations"}, {"formula": "ScSi", "space_group": "Cmcm", "share_of_atoms": 0.4, "formation_energy_eV_per_atom": -0.87, "structure_is_from": "the Materials Project"}], "energy_above_that_mixture_meV_per_atom": 40}, "notes_on_the_results": {"notes": ["The formation energy is relative to hcp Sc (ferromagnetic in r²SCAN, unlike the real metal; the moments lower that metal by about 40 meV per Sc atom), antiferromagnetic bcc Cr and diamond Si."]}, "run_times": {"relaxation_and_ground_state": ["The learned potential PET-OMat, first guess at the structure, which DFT may not use (10 atoms): 6 s on 4 vCPUs (AMD EPYC).", "r²SCAN single point, 2 runs (10 atoms): 10 s (72 k-points, spin-polarised) and 12 s (200 k-points, light settings) on 4 vCPUs (Intel Xeon).", "r²SCAN single point, 17 runs (spin-polarised): from 11 s to 56 s (both of those: 20 atoms, 120 k-points, light settings) on 16 vCPUs, summing to 8.1 min.", "r²SCAN relaxation, 2 runs (10 atoms, 240 k-points, spin-polarised): 16 s (7 steps) and 29 s (6 steps) on 16 vCPUs.", "r²SCAN single point with band energies (10 atoms, 540 k-points, bands at 386 k-points, spin-polarised): 75 s on 16 vCPUs (Intel Xeon).", "Together these used 2.7 vCPU-hours."]}}